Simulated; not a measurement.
{"formula": "NaTbP2S6", "space_group": "P-1", "property": "refractive index and optical absorption", "method": {"name": "r²SCAN by independent particles, moved to HSE06's gap, without excitons, local fields, phonons or spin–orbit coupling", "program": "our DFT code"}, "notes": ["Local fields, which are strong in a molecule or a molecular ion, would lower the index most along its bonds, and can halve the birefringence. The 4f electrons of Tb are held in the core, so every transition from or to them is missing, and the real crystal can absorb light below these onsets.", "The onsets share the error of HSE06's gap. In our tests on six semiconductors with 4f electrons in the core, HSE06's gap was narrower than the measured one, mostly an edge of absorption, by 0.35 eV on average and by up to 0.6.", "Coordinates of k are in the reciprocal axes of the conventional cell.", "The remaining notes are on the crystal's structure and ground state.", "Tb is calculated as trivalent, with its 4f electrons held in the core, so their moment and levels are left out. Its PAW file is pslibrary's, regenerated with an added f projector that was set by agreement with VASP.", "The gap in r²SCAN is usually too narrow, but the 4f levels that are left out, above all Pr's and Tb's, can really lie inside a wide gap, and make the real one narrower still."], "values": {"refractive_index_at_long_wavelengths": 2.28, "electronic_permittivity": 5.22, "refractive_index_at_589_nm": 2.39, "refractive_index_at_589_nm_by_polarisation": {"at 48° from b": 2.28, "at 38° from a": 2.37, "at 37° from c": 2.5}, "birefringence_at_long_wavelengths": 0.203, "birefringence_at_589_nm": 0.225, "abbe_number": 18, "onset_of_direct_absorption_at_1_per_μm_eV": 3.76, "onset_above_band_gap_eV": 0.19, "onset_of_direct_absorption_at_10_per_μm_eV": 4.2, "direct_absorption_at_589_nm_per_μm": 0, "efficiency_of_an_ideal_solar_cell_0.5_μm_thick_by_direct_absorption_percent": 0.5}, "structure": {"cell": {"a": 6.945, "b": 7.171, "c": 9.165, "alpha": 87.12, "beta": 87.93, "gamma": 87.78}, "sites": [["Na", "2i", 0.0302, 0.1015, 0.223], ["Tb", "2i", 0.4789, 0.6186, 0.2484], ["P", "2i", 0.1474, 0.5393, 0.5289], ["P", "2i", 0.4344, 0.8925, 0.9356], ["S", "2i", 0.1456, 0.5346, 0.7497], ["S", "2i", 0.1957, 0.7889, 0.4285], ["S", "2i", 0.2068, 0.8008, 0.0599], ["S", "2i", 0.3327, 0.3368, 0.4525], ["S", "2i", 0.3574, 0.3168, 0.0618], ["S", "2i", 0.3724, 0.0181, 0.7412]], "relaxed_in": "r²SCAN", "starting_structure": "a calculated one from the Open Quantum Materials Database"}, "ground_state": {"method": "r²SCAN", "program": "our DFT code", "energy_above_hull_meV_per_atom": 0, "magnetic_order_without_4f_moments": "none"}, "notes_on_the_results": {"notes": ["Every transition is moved up by 0.63 eV, which makes the least direct gap 3.61 eV, as in HSE06. The band gap in HSE06 is 3.57 eV, and without phonons nothing is absorbed between the two.", "The transition across r²SCAN's least direct gap, at the zone-boundary point k = (0.5, 0, 0.5), is weak: its Kane energy 2|p|²/m is 0.20 eV, as a mean over polarisations. The first transition at that point whose mean Kane energy is 1 eV or more lies 1.08 eV higher.", "Some polarisation reaches 1 per μm at 3.67 eV, and at 3.95 eV all of them do, a spread of 0.27 eV. The first polarisation lies at 18° from a and the last at 21° from b, 81° apart.", "Up to 11 eV, the mean ε₂, smoothed, has peaks of 7.9 at 5.8 eV and 6.5 at 9.0 eV."], "on_the_method": {"known_error": "We have no test with 4f electrons held in the core, and in our tests on 54 other crystals with direct gaps over 1.2 eV, it missed the refractive index measured below the gap by 3% on average."}}, "run_times": {"this_property": ["Our DFT code, HSE06 single point with band energies (20 atoms, 24 k-points, bands at 6 k-points): 2.9 min on 32 vCPUs (AMD EPYC).", "Our DFT code, r²SCAN single point with independent-particle optics, 2 runs (20 atoms, 36 k-points): 15 s (1 k-point for the optics, 49 empty bands) and 3.4 min (95 empty bands) on 16 vCPUs (AMD EPYC).", "Together these used 2.5 vCPU-hours."]}}